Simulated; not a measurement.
{"formula": "Ba5Si8O21", "space_group": "C2/c", "property": "large polarons", "method": {"name": "r²SCAN, by Fröhlich's model and Feynman's solution of it, from the band masses, the Born charges and the vibrations at Γ", "program": "dft", "known_error": "In our tests on six simple semiconductors and halides, the electrons' coupling lay within 20% of the value that follows from measurements in five (listed by Devreese, arXiv:cond-mat/0004497) and was half of it in CuCl (whose measured phonon we took from memory), and holes, edges of d or f bands and compounds of Pb, Bi or Po weren't tested."}, "notes": ["Masses are in electron masses, at the polar phonons' energy from each band edge, and α is the Fröhlich coupling. The model leaves out short-range forces, which can trap a carrier whatever its α.", "The remaining notes are on the crystal's structure and ground state.", "The gap in r²SCAN is typically 20 to 30% too narrow, by our tests."], "caution": "Some of these results are doubtful; see the notes after them.", "structure": {"cell": {"a": 32.902, "b": 4.706, "c": 13.919, "beta": 98.02}, "sites": [["Ba", "4a", 0, 0, 0], ["Ba", "8f", 0.1119, 0.4835, 0.4445], ["Ba", "8f", 0.2181, 0.02, 0.8836], ["Si", "8f", 0.0494, 0.0774, 0.777], ["Si", "8f", 0.0714, 0.4271, 0.1608], ["Si", "8f", 0.1651, 0.4393, 0.209], ["Si", "8f", 0.193, 0.0592, 0.6012], ["O", "4e", 0, 0.9452, 0.25], ["O", "8f", 0.0435, 0.5032, 0.0624], ["O", "8f", 0.0627, 0.4083, 0.7598], ["O", "8f", 0.0649, 0.0086, 0.3859], ["O", "8f", 0.0676, 0.0921, 0.1896], ["O", "8f", 0.1194, 0.4802, 0.1466], ["O", "8f", 0.1599, -0.0234, 0.0062], ["O", "8f", 0.1677, 0.5139, 0.3204], ["O", "8f", 0.18, 0.1109, 0.1971], ["O", "8f", 0.1957, 0.3882, 0.6458], ["O", "8f", 0.2388, -0.0089, 0.581]], "relaxed_in": "r²SCAN", "starting_structure": "a measured one from the Crystallography Open Database"}, "values": {"electron_frohlich_coupling": null, "electron_polaron_binding_meV": null, "electron_polaron_mass_m_e": null, "hole_frohlich_coupling": null, "hole_polaron_binding_meV": null, "hole_polaron_mass_m_e": null, "mean_longitudinal_polar_phonon_meV": null}, "ground_state": {"method": "r²SCAN", "program": "dft", "energy_above_hull_meV_per_atom": 4, "magnetic_order": "none"}, "notes_on_the_results": {"notes": ["A vibration at Γ is imaginary, at 58i cm⁻¹, so the crystal would distort. That vibration's kinetic energy is 75% O and 19% Ba.", "ε∞ is 2.66. What follows is for the undistorted crystal, and leaves out any vibration that stays imaginary with the long wave's own field. By the others, 1/ε∞ − 1/ε₀, as a mean over directions, is 0.260. The longitudinal polar modes that screen most lie between 17 and 138 meV. One mean stands for them only roughly. Of all this, only ε∞ counts as a value.", "Electrons, at Γ: the conductivity mass is 0.47, and α uses ⟨√m⟩² = 0.47. Summed over the polar modes, α is 3.47, and with a mean phonon of 43 meV the length √(ħ/2mω) is 13.7 Å. The polaron is bound by 157 meV, and its mass is 1.0. None of these numbers for the electrons counts as a value, since the crystal would distort.", "Holes, at Γ: their bands are flat in some direction, so they have no mass, and the model doesn't apply."]}, "run_times": {"this_property": ["r²SCAN DFPT Γ-point phonons, permittivity and Born charges with their ground state (68 atoms, 10 k-points, further k-points of its own for the field's response): 7.9 min on 16 vCPUs (AMD EPYC).", "r²SCAN single point with band energies (68 atoms, 10 k-points, bands at 105 k-points): 1.8 min on 16 vCPUs (AMD EPYC).", "Together these used 2.6 vCPU-hours."]}}